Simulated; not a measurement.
{"formula": "HgCrTeO6", "space_group": "C2/c", "property": "effective masses", "method": {"name": "r²SCAN without spin–orbit coupling or phonons, as the bare bands' conductivity masses, averaged over each edge's carriers at 300 K", "program": "The DFT code and BoltzTraP2 26.3.1"}, "notes": ["A carrier's mass is the harmonic mean over directions.", "The distance to the next band is the least at one k-point, among the states within 0.1 eV of the edge.", "The masses are averaged over magnetic domains.", "The moments are held in their order, which a real crystal may have lost at 300 K. Another order, even of nearly the same energy, can halve or double a heavy mass.", "The remaining notes are on the crystal's structure and ground state.", "r²SCAN can choose the wrong magnetic order, or give one to a crystal that really has none."], "caution": "Some of these results are doubtful; see the notes after them.", "values": {"electron_mass_mₑ": 13, "electron_masses_by_direction_mₑ": {"along b": 7.4, "at 15° from the normal to the bc plane": 14, "at 15° from c": 48}, "electron_density_of_states_mass_mₑ": 12, "effective_density_of_conduction_states_at_300_K_per_cm3": 9.9e+20, "distance_to_the_next_conduction_band_of_its_spin_eV": 0.0, "hole_mass_mₑ": 14, "hole_masses_by_direction_mₑ": {"at 6° from the normal to the bc plane": 7.8, "at 6° from c": 14, "along b": 41}, "hole_density_of_states_mass_mₑ": 9.1, "effective_density_of_valence_states_at_300_K_per_cm3": 6.9e+20, "distance_to_the_next_valence_band_of_its_spin_eV": 0.0}, "structure": {"cell": {"a": 5.089, "b": 9.047, "c": 10.217, "beta": 96.16}, "sites": [["Hg", "4a", 0, 0, 0], ["Cr", "4e", 0, 0.3021, 0.25], ["Te", "4e", 0, 0.6217, 0.25], ["O", "8f", 0.1047, 0.4563, 0.1472], ["O", "8f", 0.1695, 0.1478, 0.1387], ["O", "8f", 0.1841, 0.2411, 0.6489]], "relaxed_in": "r²SCAN", "starting_structure": "a calculated one from the Open Quantum Materials Database"}, "ground_state": {"method": "r²SCAN", "program": "dft", "energy_above_hull_meV_per_atom": 12, "magnetic_order": "antiferromagnetic"}, "notes_on_the_results": {"notes": ["The gap of these bands, 0.93 eV, is well under HSE06's, 2.85, but HSE06 can overstate the gaps of such compounds, so either may be the nearer.", "The magnetic cell is twice as large as the crystal's primitive cell. That folds the bands, so the next band can be the same one, brought from another wavevector.", "The remaining notes are on the crystal's structure and ground state.", "The crystal's relaxation moved far from the starting structure.", "Without a U, the gap in r²SCAN of a compound with moments on an open d shell can be several times too narrow."], "on_the_method": {"known_error": "We have no test on magnets or on bands as narrow as its electrons' and holes', whose masses depend strongly on the functional, and whose real carriers often hop as small polarons."}}, "run_times": {"this_property": ["r²SCAN single point with band energies, 5 runs (36 atoms, 90 k-points, spin-polarised): from 29 s (bands at 1 k-point) to 2.9 min (bands at 320 k-points) on 16 vCPUs (AMD EPYC), summing to 8.6 min.", "BoltzTraP2, band interpolation and Boltzmann transport (36 atoms, 12 bands, 246 irreducible k-points): 3 s on 4 vCPUs (AMD EPYC).", "Together these used 2.3 vCPU-hours."]}}